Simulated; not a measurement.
{"film": "silicon-rich hydrogenated amorphous silicon nitride (SiN:H) with 13% H", "guest": "Ir", "method": "Plane-wave PAW DFT in our DFT code, at Γ, in fixed periodic cells with one added atom of the guest. Many starts were proposed by a learned potential, and r²SCAN found every structure here, with a cutoff of 330 eV, coarse grids and a held total spin. Energies are single points at those structures, with a free spin and the program's search for lower electronic states, in r²SCAN, r²SCAN+rVV10 and PBEsol at 570 eV, and in HSE06 and DD-PBE0 at 510 eV. (The cutoffs are smooth, and the program's warnings quote their upper ends, 10% higher.) Another method may prefer another site, spin or path than r²SCAN's. DD-PBE0 is PBE0 with 1/ε∞ of exact exchange, here 0.25. A full shell with a wide gap was tested for a magnetic state only in r²SCAN. There is no spin–orbit coupling, and no thermal or zero-point term. A cell's highest filled and lowest empty Kohn–Sham levels are given where they lie at the guest, shifted for its images, which can put them outside the gap.", "cells": "The film is modelled by 5 periodic cells, with no surface, which were chosen from 12 for a low energy and a wide gap. Each was built from chosen groups, with no dangling bond, by Wooten, Winer and Weaire's bond switching on our own rough springs, at a chosen 2.6 g/cm³, so its chemistry is assumed, and a deposited film has more defects. The learned potential PET-MAD-S 1.6 then relaxed each, with or without a brief anneal, and kept whichever of 50 or more local disturbances lowered it, and r²SCAN+rVV10 relaxed it to zero stress. This record uses 2 of them.", "check_against_measurements": "We found no measured energy of solution or charge level to check these against. Ten ions' bonds in silica, two silicate glasses and As₂Se₃ were a mean of 3.7% from those in X-ray absorption, and mostly too long, which missed our mark of 3%. The measured ions have compensating charges nearby, which these lack, and six are in a glass of another composition.", "known_errors": "Cells scatter by a median 0.14 eV, and in 10 trials another seed's first search moved the stablest energy by a mean of 0.15 eV (each about 6% of a typical one), and at worst by 0.65 eV. In cells four times as large, 9 energies at charge +1 moved by a mean of 0.02 eV (about 1%), 16 at +2 by 0.10 eV (2%), and 10 at higher charges by 0.25 eV (5%), and at worst by 0.53 eV. About a tenth of charged sites have a potential that is centred away from the guest, and can be further off. VASP's r²SCAN, at the same structures, differed from 21 energies of solution by a mean of 0.04 eV (1.5%). A search twice as hard found a site over 0.1 eV lower for 16 of 81 charges, and ended that much higher for 3. Real films have rarer and deeper sites, and other defects, than a few small cells do, and their density may differ.", "film_alone": {"atoms_in_a_cell": {"Si": 52, "N": 56, "H": 16}, "density_g_per_cm3": 2.63, "r²SCAN_permittivity_at_Γ_as_a_median_of_three_cells": {"static": 7.06, "optical": 4.07}, "gap_at_Γ_eV": {"r²SCAN": 2.62, "r²SCAN+rVV10": 2.59, "PBEsol": 2.21, "HSE06": 3.29, "DD-PBE0": 4.03}, "flaws_summed_over_these_cells": {"Si with 3 bonds": 2}}, "definitions": "An energy of solution is that of moving one atom from its own crystal (fcc Ir, relaxed in each semilocal method on a dense mesh), or from the vacuum, to the lowest site found in a cell. Any electrons go to or from the middle of that method's gap. A real contact sets another Fermi level, and each eV higher adds the charge × 1 eV, so a negative energy needn't mean that the metal dissolves. A charge is the whole cell's, and needn't be the guest's oxidation state. Its images are corrected by Kumagai and Oba's scheme. Charges from −1 to +3 were tried. A learned potential relaxed over 100 starts in a cell, in its voids and its bonds, and at each charge r²SCAN relaxed the lowest few and some others. In cell 2 r²SCAN also started from low sites found there for Os. The guest replaces no atom, so a slow reaction with the film could end lower. A charge has values only if r²SCAN leaves no loose electron, hole or spin in the film in at least half of the cells, though the film's own bonds may take up or give a pair of electrons. A level under 0 or over the gap lies in a band. Two of the film's atoms count as bonded up to 0.33 Å over their covalent radii's sum, unless both are Si, Ge, B or P and they share two or more N, O or C neighbours. A bond is listed as broken or made only if their distance also changes by over 0.5 Å, and a metal's contacts with metals, Si or Ge aren't listed.", "stablest_charge_at_mid-gap": {"r²SCAN": "−1", "r²SCAN+rVV10": "−1", "PBEsol": "−1", "HSE06": "−1", "DD-PBE0": "−1"}, "its_mean_energy_of_solution_eV": {"from_its_crystal": {"r²SCAN": 0.0, "r²SCAN+rVV10": 0.04, "PBEsol": 0.14}, "from_the_free_atom": {"r²SCAN": -7.1, "r²SCAN+rVV10": -7.53, "PBEsol": -8.24, "HSE06": -6.59, "DD-PBE0": -6.57}}, "references'_moments_μB": {"the_free_atom": 3.0}, "mean_charge_levels_over_the_valence_edge_eV": {"r²SCAN": {"+3/+1": -0.12, "+1/0": 0.71, "0/−1": 1.06}, "r²SCAN+rVV10": {"+3/+1": -0.11, "+1/0": 0.7, "0/−1": 1.05}, "PBEsol": {"+3/+1": -0.24, "+1/0": 0.74, "0/−1": 0.85}, "HSE06": {"+3/+1": 0.24, "+1/0": 1.24, "0/−1": 1.41}, "DD-PBE0": {"+3/+1": 0.61, "+1/0": 1.61, "0/−1": 1.78}}, "methods_agree_on": {"the_stablest_charge": true, "the_sign_from_its_crystal": false, "the_sign_from_the_free_atom": true}, "by_charge": {"−1": {"mean_from_its_crystal_eV": {"r²SCAN": 0.0, "r²SCAN+rVV10": 0.04, "PBEsol": 0.14}, "mean_from_the_free_atom_eV": {"r²SCAN": -7.1, "r²SCAN+rVV10": -7.53, "PBEsol": -8.24, "HSE06": -6.59, "DD-PBE0": -6.57}, "r²SCAN_lowest_sites": {"cell 1": {"from_its_crystal_eV": 0.0, "charge_correction_in_that_eV": 0.27, "film's_bonds_changed": {"broken": {"Si–Si": 2, "Si–N": 2}, "made": {"Si–N": 1}}, "neighbours_Å": "Si 2.15, Si 2.29, N 2.31, Si 2.33, Si 2.33, N 2.41", "cell's_moment_μB": 0, "atoms_within_3.6_Å_of_the_guest_xyz": "Si 0.83 -0.83 1.80; Si 0.08 -1.26 -1.91; N -2.10 -0.87 0.41; Si -0.02 2.07 1.06; Si 2.15 0.07 -0.90; N -0.61 1.69 -1.61; Si 0.85 2.56 -0.95; Si -1.70 -1.94 1.63; N 1.89 -1.26 -2.06; Si -2.17 2.09 -0.84; N -0.38 -1.50 2.80; Si -3.20 0.43 0.41; N 2.26 1.71 -1.62; N -0.86 -0.46 -3.19; N -1.54 2.98 0.51; N -0.55 -2.87 -1.81; Si -0.45 1.21 -3.26; N 2.42 -0.87 2.42"}, "cell 2": {"from_its_crystal_eV": 0.0, "charge_correction_in_that_eV": 0.25, "film's_bonds_changed": {"broken": {"Si–Si": 1, "Si–N": 1}}, "neighbours_Å": "H 1.67, N 2.20, Si 2.23, Si 2.33, Si 2.35, Si 2.50", "cell's_moment_μB": 0, "highest_filled_level": {"over_the_film's_valence_edge_eV": 0.81, "share_on_the_guest": 0.13}}}}, "0": {"mean_from_its_crystal_eV": {"r²SCAN": 0.25, "r²SCAN+rVV10": 0.29, "PBEsol": 0.39}, "mean_from_the_free_atom_eV": {"r²SCAN": -6.85, "r²SCAN+rVV10": -7.29, "PBEsol": -7.99, "HSE06": -6.35, "DD-PBE0": -6.33}, "r²SCAN_lowest_sites": {"cell 1": {"from_its_crystal_eV": 0.11, "film's_bonds_changed": {"broken": {"Si–Si": 2, "Si–N": 2}, "made": {"Si–N": 1}}, "neighbours_Å": "Si 2.18, Si 2.30, N 2.32, Si 2.33, Si 2.35, N 2.35, Si 2.62", "cell's_moment_μB": 1.0, "guest's_Hirshfeld_moment_μB": 0.19, "highest_filled_level": {"over_the_film's_valence_edge_eV": 0.62, "share_on_the_guest": 0.15}, "lowest_empty_level": {"over_the_film's_valence_edge_eV": 1.35, "share_on_the_guest": 0.17}, "atoms_within_3.6_Å_of_the_guest_xyz": "Si 0.81 -0.95 1.79; Si -0.24 1.97 1.17; N -2.07 -0.96 0.43; Si 0.03 -1.38 -1.87; Si 2.17 -0.07 -0.91; N -0.66 1.58 -1.62; Si 0.83 2.30 -0.93; N 1.84 -1.40 -2.02; Si -2.23 1.99 -0.86; Si -1.75 -2.06 1.65; N 2.26 1.55 -1.64; N -0.41 -1.59 2.79; Si -3.22 0.31 0.42; N -0.90 -0.59 -3.15; N -1.60 2.90 0.50; Si -0.49 1.07 -3.27; N -0.61 -2.98 -1.75; N 2.38 -0.98 2.42"}, "cell 2": {"from_its_crystal_eV": 0.39, "film's_bonds_changed": {"broken": {"Si–Si": 1, "Si–N": 1}}, "neighbours_Å": "H 1.73, N 2.16, Si 2.25, Si 2.32, Si 2.34, Si 2.56", "cell's_moment_μB": 1.0, "guest's_Hirshfeld_moment_μB": 0.18, "highest_filled_level": {"over_the_film's_valence_edge_eV": 0.34, "share_on_the_guest": 0.14}, "lowest_empty_level": {"over_the_film's_valence_edge_eV": 1.46, "share_on_the_guest": 0.17}, "atoms_within_3.6_Å_of_the_guest_xyz": "H -1.09 0.53 -1.23; N 1.53 1.06 -1.09; Si 1.54 -1.49 0.69; Si -1.95 -0.91 -0.71; Si -0.84 -1.47 1.59; Si -0.49 1.81 1.39; Si 0.42 -2.07 -1.46; Si 2.07 2.22 0.04; N 0.49 -2.58 1.55; Si 1.39 0.52 -2.71; N 1.14 2.44 1.53; N -1.38 -2.37 -1.45; H -1.31 2.78 0.62; N 0.87 -1.17 -2.87"}}}, "+1": {"mean_from_its_crystal_eV": {"r²SCAN": 0.85, "r²SCAN+rVV10": 0.88, "PBEsol": 0.76}, "mean_from_the_free_atom_eV": {"r²SCAN": -6.26, "r²SCAN+rVV10": -6.69, "PBEsol": -7.62, "HSE06": -5.95, "DD-PBE0": -5.93}, "r²SCAN_lowest_sites": {"cell 1": {"from_its_crystal_eV": 0.62, "charge_correction_in_that_eV": 0.15, "film's_bonds_changed": {"broken": {"Si–Si": 2, "Si–N": 2}, "made": {"Si–N": 1}}, "neighbours_Å": "Si 2.21, N 2.29, Si 2.29, N 2.33, Si 2.38, Si 2.41, Si 2.46", "cell's_moment_μB": 0, "lowest_empty_level": {"over_the_film's_valence_edge_eV": 0.91, "share_on_the_guest": 0.16}, "atoms_within_3.6_Å_of_the_guest_xyz": "Si 0.83 -1.04 1.77; N -1.99 -1.06 0.39; Si -0.49 1.82 1.30; N -0.65 1.49 -1.67; Si 0.02 -1.49 -1.86; Si 2.21 -0.20 -0.94; Si 0.87 2.09 -0.96; Si -2.24 1.88 -0.92; N 1.81 -1.53 -2.00; N 2.29 1.40 -1.70; Si -3.19 0.18 0.36; Si -1.72 -2.19 1.62; N -0.39 -1.70 2.74; N -1.63 2.81 0.44; N -0.90 -0.71 -3.15; Si -0.48 0.94 -3.31; N 2.40 -1.09 2.37"}, "cell 2": {"charge_correction_in_that_eV": 0.2, "film's_bonds_changed": {"broken": {"Si–Si": 1, "Si–N": 1, "Si–H": 1}, "made": {"N–H": 1}}, "neighbours_Å": "H 1.72, Si 2.19, N 2.24, Si 2.34, Si 2.36, Si 2.37, Si 2.59", "cell's_moment_μB": 0, "atoms_within_3.6_Å_of_the_guest_xyz": "H -1.35 0.19 -1.04; Si 1.32 -1.63 0.62; N 1.21 1.32 -1.34; Si -1.10 -1.45 1.47; Si -0.78 1.81 1.30; Si 1.75 1.54 0.37; Si 0.15 -2.09 -1.52; H 0.54 2.10 -1.42; Si -2.29 -1.12 -0.54; N 0.20 -2.63 1.45; N 0.82 2.63 1.34; H -1.66 2.64 0.42; Si 1.12 0.47 -2.94; N 0.57 -1.20 -2.95; N -1.60 -2.43 -1.47"}}}, "+3": {"mean_from_its_crystal_eV": {"r²SCAN": 3.71, "r²SCAN+rVV10": 3.7, "PBEsol": 3.44}, "mean_from_the_free_atom_eV": {"r²SCAN": -3.4, "r²SCAN+rVV10": -3.88, "PBEsol": -4.94, "HSE06": -3.15, "DD-PBE0": -3.13}, "r²SCAN_lowest_sites": {"cell 1": {"from_its_crystal_eV": 3.84, "charge_correction_in_that_eV": 1.39, "film's_bonds_changed": {"broken": {"Si–Si": 3, "Si–N": 2}, "made": {"Si–N": 1}}, "neighbours_Å": "Si 2.21, Si 2.28, N 2.30, N 2.30, Si 2.37, Si 2.41, Si 2.46", "cell's_moment_μB": 0, "lowest_empty_level": {"over_the_film's_valence_edge_eV": 0.14, "share_on_the_guest": 0.16}, "atoms_within_3.6_Å_of_the_guest_xyz": "Si 0.84 -1.03 1.76; Si -0.44 1.84 1.27; N -2.01 -1.05 0.39; N -0.66 1.46 -1.65; Si 0.05 -1.49 -1.84; Si 2.22 -0.20 -0.92; Si 0.87 2.09 -0.97; Si -2.24 1.88 -0.89; N 1.83 -1.54 -1.98; N 2.30 1.40 -1.67; Si -1.69 -2.17 1.59; Si -3.20 0.20 0.37; N -0.40 -1.69 2.74; N -1.61 2.82 0.47; N -0.86 -0.76 -3.18; Si -0.47 0.91 -3.30; N 2.39 -1.07 2.40; N -0.61 -3.08 -1.68"}, "cell 2": {"from_its_crystal_eV": 3.57, "charge_correction_in_that_eV": 1.57, "film's_bonds_changed": {"broken": {"Si–Si": 3, "Si–N": 1, "Si–H": 2}, "made": {"Si–H": 2}}, "neighbours_Å": "H 1.68, N 2.19, Si 2.28, Si 2.30, Si 2.36, Si 2.52", "cell's_moment_μB": 0, "atoms_within_3.6_Å_of_the_guest_xyz": "H -0.89 1.42 0.13; N 1.61 1.05 -1.06; Si -1.80 -0.69 -1.22; Si 1.62 -1.41 0.82; Si -0.13 1.45 1.79; Si -0.84 -1.53 1.59; Si 0.43 -2.01 -1.45; N 0.61 -2.49 1.65; Si 2.14 2.21 0.08; Si 1.45 0.51 -2.68; N -1.35 -2.34 -1.53; N 1.24 2.40 1.65; H -1.91 -2.36 1.04; N 1.04 -1.22 -2.91"}}}}, "charges_with_no_value": {"+2": "In r²SCAN a hole lies in the film, or in a new bond between its anions, in most or all of the cells."}, "doubts": ["Some of these results are doubtful; see the notes after them."], "notes_on_the_results": {"doubts": ["No lower charge than the stablest was tried.", "At charge 0 in cell 1, the charge may only just stay at the guest, as it didn't in the search's first look, which can have been at another site.", "At charge +1 in cell 2, the film ends 0.54 eV lower in r²SCAN once the guest is taken out again, and that gain isn't counted.", "At charge +3, the cells' sites rank quite differently in PBEsol than in r²SCAN, so the mean there is probably too high, and its levels unsure."]}, "run_times": ["the guest's starting places, by geometry alone, 2 runs: 21 to 45 s each on 4 vCPUs (Intel Xeon).", "relaxations with a learned potential, and not DFT, 20 runs (125 atoms): 6 to 27 s each on one shared H100.", "relaxations at each charge, in r²SCAN at the searches' cutoff, in our DFT code, 2 runs (125 atoms): 174 to 184 s each on one H100.", "relaxations at each charge, in r²SCAN at the searches' cutoff, in our DFT code, 5 runs (125 atoms): 88 to 1,254 s each on 4 vCPUs (AMD EPYC 9755).", "single points in r²SCAN, then r²SCAN+rVV10, then PBEsol, with the search for lower states, in our DFT code, 10 runs (124 to 125 atoms): 68 to 348 s each on 8 vCPUs (AMD EPYC, AMD EPYC 9755, Intel Xeon).", "single points in HSE06, then DD-PBE0, with the search for lower states, in our DFT code, 2 runs (124 atoms): 13 to 14 s each on one H200.", "relaxations of the film with the guest taken out, in r²SCAN at the searches' cutoff, in our DFT code, 2 runs (124 atoms): 297 to 352 s each on 4 vCPUs (AMD EPYC 9755).", "single points in r²SCAN, with the search for lower states, in our DFT code, 2 runs (124 atoms): 89 to 181 s each on 8 vCPUs (AMD EPYC 9755).", "single points in HSE06, then DD-PBE0, with the search for lower states, in our DFT code, 8 runs (125 atoms): 22 to 33 s each on one H100.", "the free atom in r²SCAN, in our DFT code (1 atoms): 272 s on 8 vCPUs (AMD EPYC).", "the free atom in r²SCAN+rVV10, in our DFT code (1 atoms): 353 s on 8 vCPUs (AMD EPYC).", "the free atom in PBEsol, in our DFT code (1 atoms): 389 s on 8 vCPUs (AMD EPYC).", "the free atom in HSE06, in our DFT code (1 atoms): 138 s on 8 vCPUs (AMD EPYC).", "the free atom in DD-PBE0, in our DFT code (1 atoms): 463 s on 8 vCPUs (Intel Xeon).", "the guest's own crystal, relaxed in r²SCAN, in our DFT code (1 atoms): 13 s on 8 vCPUs (AMD EPYC).", "the guest's own crystal, relaxed in r²SCAN+rVV10, in our DFT code (1 atoms): 15 s on 8 vCPUs (AMD EPYC).", "the guest's own crystal, relaxed in PBEsol, in our DFT code (1 atoms): 10 s on 8 vCPUs (AMD EPYC)."]}